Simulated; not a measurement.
{"material": "amorphous Hf₂Si₂O₅N₂", "defect": "interstitial Cu", "method": "These results are calculated by density functional theory, in the hybrid HSE06 unless a key names another functional. The film is modelled by 6 periodic cells, with no surface, which were chosen from 12 for a low energy, a wide gap and few dangling bonds. First the learned potential PET-MAD-S 1.6 quenched them from the melt at about 70 K/ps, with springs to keep hot anions from pairing. r²SCAN then aged each by keeping whichever of over 100 local disturbances lowered it, and r²SCAN+rVV10 relaxed it to zero stress. Plain r²SCAN then relaxed its atoms once more. Each site is a random hollow of a cell. The film only relaxes about the defect, and isn't melted or annealed with it, so an impurity that was there during growth may be bonded otherwise. The search can move the defect by a bond or more, and to another place at each charge. Our plane-wave PAW DFT code relaxed each charge at fixed volume and spin, first in r²SCAN (500 eV) from distorted starts and from the neighbouring charges' structures, and then in HSE06 (450 eV) from the best of those, and at some sites also from the bond that two holes make in the cell with nothing added, at Γ. Spin–orbit coupling and zero-point motion are left out. Charged cells have Kumagai and Oba's correction, and vertical levels that of Gake et al., both in our own code, with the film's dielectric constants from perturbation theory in r²SCAN, at Γ in one to three of its cells. A carrier that is trapped away from the defect gets a point charge of its own, even in a neutral cell. Where such a neutral has one pair and no spin, the defect's point charge is shifted by the dipole of the ions' moves. With a distant carrier the correction is rough, and can be off by more than the error stated below.", "known_error": "In our tests, mostly on vacancies, H and main-group guests in oxides and nitrides, a site's thermodynamic level in HSE06 moved by 0.05 eV in VASP at the same structures (root mean square), by 0.2 in a cell four times as large, and by 0.2 with 60% more starts, which moved a mean of six sites by 0.1. Most hardly moved, and a few by 1 eV or more. Those starts moved HSE06's vertical levels by 0.4 eV, and formation energies in both HSE06 and r²SCAN by 0.2, apart from two sites in Si₃N₄. Where we compared them, HSE06's gaps of such cells lay from about 1.5 eV under measured ones (SiO₂ and AlN) to about 1 over (Nb₂O₅), so whether a level near an edge is in a real film's gap isn't settled.", "check_against_measurements": "We found no measured level of an identified defect in an amorphous nitride. In HSE06, eleven vertical levels in amorphous oxides were 0.9 eV from measured absorption, photoemission and detrapping energies (root mean square), which misses our bar of 0.6, though an absorption also has the attraction that these leave out. The error in a change was 1.2 eV, against 2.1 for predicting none. HSE06's thermodynamic levels in two silicate glasses failed against redox potentials in melts: under 80% of pairs were in order, and changes were worse than predicting none. A melt compensates each charge and these cells don't, and the errors follow the defect's charge, by about 1 eV for each unit.", "definitions": "A level is the Fermi level at which two relaxed charges are equal in energy, whatever barrier lies between them. A vertical level keeps the atoms of its first charge, and has no attraction between electron and hole. Each method's edges are its own highest filled and lowest empty levels of the same cell with nothing added. They can be tail states, and they and the film's own traps can lie on the miscoordinated atoms that a fast quench leaves. U is the level at which a charge gains an electron less that at which it loses one. It is given only at sites where every carrier is on or beside the defect, and the spin on the Cu changes in both steps with no bond between anions made or broken, so its mean needn't be the difference of the mean levels. A carrier counts as spread if under about half of it lies in a sphere of 15 atoms' volume. So small a cell can't hold a shallow, hydrogen-like state. A state with no unpaired electron is spin-restricted. Each method has its own state of each charge, which is the lowest that it found before any correction, except that one with a spread carrier has to be 0.7 eV lower to count, and one with a carrier trapped elsewhere 0.5 eV. Charges that weren't tried can be lower, as the film itself can trap further carriers. A bond is any contact within 0.45 Å of the covalent radii's sum that no third atom bridges at over 80°. But two cations, or two anions, that have two N or O neighbours in common count as bonded only if they share a filled orbital near the gap. Formation energies have the Fermi level at the method's own valence edge, and exchange atoms with fcc Cu. They leave out what the glass itself gained, where undoing the defect shows a gain. If the Cu held all the change, its formal valence would be the charge. An atom's spin or share is that in its Voronoi cell. Where a state lists contacts between the film's cations, two that have an N or O neighbour in common appear only if they share a filled orbital near the gap. A real bond can be missing from that list.", "charges_tried": ["+3", "+2", "+1", "0", "−1"], "site": "3 of 6", "place_angstrom": [7.11, 3.09, 5.48], "the_host_cells_atoms_by_number_of_bonds_in_r2scan": {"Hf": {"5": 3, "6": 10, "7": 6, "8": 1}, "N": {"3": 8, "4": 12}, "O": {"2": 19, "3": 29, "4": 2}, "Si": {"4": 20}}, "structure_before_relaxing_made_from_the_r2scan_host": {"lattice_angstrom": [[11.173, -0.176, -0.069], [-0.179, 10.905, -0.076], [-0.07, -0.076, 11.481]], "positions_angstrom": {"Hf1": [9.82, 8.28, 0.69], "Hf2": [6.39, 10.63, 3.7], "Hf3": [3.21, 0.43, 2.74], "Hf4": [1.34, 8.07, 3.59], "Hf5": [1.79, 8.19, 10.33], "Hf6": [5.56, 7.29, 6.98], "Hf7": [5.02, 3.92, 2.46], "Hf8": [0.6, 6.17, 7.95], "Hf9": [10.5, 5.46, 2.31], "Hf10": [8.42, 5.91, 7.16], "Hf11": [3.77, 10.14, 5.66], "Hf12": [1.84, 3.45, 2.27], "Hf13": [9.34, 8.34, 8.86], "Hf14": [0.58, 10.73, 4.97], "Hf15": [7.4, 6.37, 3.82], "Hf16": [4.96, 10.08, 8.61], "Hf17": [9.96, 3.58, 8.81], "Hf18": [3.8, 6.68, 1.12], "Hf19": [6.39, 7.44, 10.22], "Hf20": [0.14, 4.32, 5.33], "N21": [3.0, 10.17, 9.88], "N22": [1.26, 10.11, 2.89], "N23": [10.41, 0.23, 6.31], "N24": [4.33, 10.01, 3.67], "N25": [6.77, 5.69, 5.77], "N26": [5.77, 7.52, 0.62], "N27": [3.21, 7.57, 2.92], "N28": [-0.15, 3.75, 3.24], "N29": [8.05, 8.77, 10.76], "N30": [10.16, 4.67, 6.95], "N31": [0.41, 4.94, 9.56], "N32": [5.6, 9.84, 10.6], "N33": [5.9, 3.23, 7.0], "N34": [0.13, 6.4, 4.53], "N35": [2.65, 0.86, 4.87], "N36": [6.21, 8.26, 3.45], "N37": [6.58, 3.26, 1.05], "N38": [10.32, 7.41, 7.2], "N39": [2.17, 6.42, 11.23], "N40": [5.38, 3.5, 9.83], "O41": [4.33, 7.89, 5.35], "O42": [5.39, 3.59, 4.41], "O43": [4.85, 5.0, 0.46], "O44": [5.8, 5.7, 2.91], "O45": [6.05, 0.85, 8.27], "O46": [3.55, 0.02, 7.58], "O47": [10.53, 1.79, 8.65], "O48": [4.35, 5.33, 6.32], "O49": [3.27, 4.53, 8.61], "O50": [7.12, 5.39, 10.91], "O51": [9.33, 2.32, 4.76], "O52": [8.28, 7.71, 2.04], "O53": [7.72, 0.86, 0.13], "O54": [3.26, 2.95, 6.56], "O55": [5.73, 0.74, 5.55], "O56": [3.17, 4.92, 2.18], "O57": [9.19, 3.77, 10.67], "O58": [1.89, 7.54, 8.53], "O59": [3.61, 2.39, 2.49], "O60": [2.57, 3.73, 10.94], "O61": [8.31, -0.14, 4.65], "O62": [9.6, 10.22, 8.66], "O63": [3.36, 8.66, 0.29], "O64": [2.17, 3.65, 4.31], "O65": [8.97, 2.17, 2.0], "O66": [6.62, 1.28, 2.65], "O67": [8.96, 6.23, 9.4], "O68": [0.69, 4.64, 0.92], "O69": [8.75, 5.17, 3.04], "O70": [10.76, 0.79, 3.36], "O71": [9.62, 6.13, 0.47], "O72": [10.89, 8.16, 10.39], "O73": [1.35, 1.44, 1.63], "O74": [0.79, 2.49, 5.97], "O75": [1.96, 9.22, 5.37], "O76": [1.73, 5.15, 6.59], "O77": [4.94, 7.91, 8.85], "O78": [6.12, 5.7, 8.39], "O79": [7.99, 1.48, 6.75], "O80": [5.44, 9.36, 6.83], "O81": [8.77, 7.02, 5.28], "O82": [7.54, 7.78, 7.85], "O83": [10.33, 10.18, 1.06], "O84": [6.92, 9.84, 1.54], "O85": [10.72, 8.76, 4.64], "O86": [3.07, 1.92, 9.27], "O87": [7.95, 4.03, 8.35], "O88": [1.12, 0.15, 8.35], "O89": [0.06, 7.61, 2.02], "O90": [4.17, 0.23, 1.01], "Si91": [2.61, 0.43, 8.86], "Si92": [5.66, 4.38, 5.75], "Si93": [6.31, 4.06, 8.46], "Si94": [2.3, 2.42, 5.38], "Si95": [6.02, 4.16, 11.29], "Si96": [10.72, 0.36, 7.96], "Si97": [0.38, 0.22, 2.14], "Si98": [9.03, 0.92, 5.64], "Si99": [1.39, 4.95, 10.96], "Si100": [10.34, 7.39, 5.42], "Si101": [8.78, 5.3, 10.76], "Si102": [3.14, 4.48, 7.02], "Si103": [9.96, 2.28, 3.25], "Si104": [7.15, 10.2, -0.09], "Si105": [4.07, 10.05, -0.21], "Si106": [6.72, 8.21, 1.81], "Si107": [4.5, 8.25, 3.76], "Si108": [7.47, 1.9, 1.4], "Si109": [3.61, 3.38, 9.73], "Si110": [6.37, 1.56, 6.84], "Cu111": [7.11, 3.09, 5.48]}}, "gap_in_hse06_ev": 4.3, "gap_in_r2scan_ev": 3.34, "levels": [{"charges": "+3/+2", "above_valence_edge_in_hse06_ev": 0.79, "below_conduction_edge_in_hse06_ev": 3.52, "notes_on_hse06": ["Here a carrier lies mainly on the film's atoms beyond the defect's first neighbours at charge +3, in a trap that the film has anyway or that the defect made."]}, {"charges": "+2/+1", "above_valence_edge_in_hse06_ev": 0.34, "below_conduction_edge_in_hse06_ev": 3.96, "above_valence_edge_in_r2scan_ev": -0.19}, {"charges": "+1/0", "above_valence_edge_in_hse06_ev": 3.69, "below_conduction_edge_in_hse06_ev": 0.61, "above_valence_edge_in_r2scan_ev": 3.0}, {"charges": "0/−1", "above_valence_edge_in_hse06_ev": 2.98, "below_conduction_edge_in_hse06_ev": 1.32, "above_valence_edge_in_r2scan_ev": 2.23}, {"charges": "+3/+1", "above_valence_edge_in_hse06_ev": 0.56, "below_conduction_edge_in_hse06_ev": 3.74, "notes_on_hse06": ["Here a carrier lies mainly on the film's atoms beyond the defect's first neighbours at charge +3, in a trap that the film has anyway or that the defect made."]}, {"charges": "+1/−1", "above_valence_edge_in_hse06_ev": 3.33, "below_conduction_edge_in_hse06_ev": 0.97, "above_valence_edge_in_r2scan_ev": 2.62}], "vertical_levels": [{"from_charge": "+2", "to_charge": "+1", "above_valence_edge_in_hse06_ev": 1.38, "below_conduction_edge_in_hse06_ev": 2.92}, {"from_charge": "0", "to_charge": "+1", "above_valence_edge_in_hse06_ev": 2.47, "below_conduction_edge_in_hse06_ev": 1.83}, {"from_charge": "0", "to_charge": "−1", "above_valence_edge_in_hse06_ev": 4.48, "below_conduction_edge_in_hse06_ev": -0.17, "notes_on_hse06": ["Here it lies within the conduction band."]}, {"from_charge": "−1", "to_charge": "0", "above_valence_edge_in_hse06_ev": 1.2, "below_conduction_edge_in_hse06_ev": 3.1}], "u_by_charge_in_hse06_ev": {"+1": 3.35, "0": -0.71}, "states_in_hse06": [{"charge": "+3", "unpaired_electrons": 0, "carriers": "some trapped elsewhere in the film", "lowest_of_the_charges_tried_at_fermi_levels": "below 0.56 eV", "correction_included_in_hse06_ev": 1.56, "bonds_of_the_added_Cu": "N at 1.90, O at 1.93, O at 2.31 Å", "new_bonds_between_anions": ["N26–N32 at 1.56 Å"], "trapped_pairs": [{"what": "two holes, in a new bond", "mainly_on": [{"atom": "N26", "from_the_added_atom_angstrom": 8.1, "bonds": "N at 1.56, Si at 1.79, Hf at 2.21, Hf at 2.64 Å"}, {"atom": "N32", "from_the_added_atom_angstrom": 7.8, "bonds": "N at 1.56, Si at 1.80, Si at 1.80, Hf at 2.54 Å"}]}], "other_minima": [{"uncorrected_energy_over_this_in_hse06_ev": 0.13, "unpaired_electrons": 2}, {"uncorrected_energy_over_this_in_hse06_ev": 0.38, "unpaired_electrons": 2}], "unpaired_electrons_tried_in_either_method": [0, 2], "starts": {"HSE06": 4, "r²SCAN": 22}, "largest_force_ev_per_angstrom": 0.034, "relaxed_positions_of_atoms_that_moved_over_0.15_angstrom": {"Hf19": [6.67, 7.25, 9.91], "Hf20": [0.29, 4.4, 5.24], "N26": [5.8, 8.06, 0.28], "N32": [5.58, 9.37, 11.06], "O43": [4.9, 5.21, 0.42], "O45": [6.16, 0.72, 8.33], "O47": [10.7, 1.83, 8.63], "O51": [9.06, 2.04, 4.6], "O52": [8.2, 7.56, 1.91], "O53": [7.49, 0.87, 0.04], "O61": [8.23, -0.46, 4.83], "O63": [3.18, 8.69, 0.4], "O67": [8.79, 6.32, 9.47], "O84": [7.28, 9.88, 1.59], "Si98": [8.98, 0.68, 5.65], "Si105": [3.97, 10.01, -0.08], "Cu111": [9.04, 3.38, 5.99]}}, {"charge": "+2", "unpaired_electrons": 1, "carriers": "on or beside the defect", "formation_energy_in_r2scan_ev": -0.06, "correction_included_in_hse06_ev": 0.82, "bonds_of_the_added_Cu": "O at 1.91, N at 1.95, N at 2.09 Å", "atoms_with_most_spin": [{"atom": "Cu111", "spin": 0.61}, {"atom": "N30", "spin": 0.17, "from_the_added_atom_angstrom": 2.1, "bonds": "Cu at 2.09, Hf at 2.19, Hf at 2.21, Hf at 2.27, Hf at 2.61 Å"}], "other_minima": [{"uncorrected_energy_over_this_in_hse06_ev": -0.41, "unpaired_electrons": 1, "carriers": "some trapped elsewhere in the film"}, {"uncorrected_energy_over_this_in_hse06_ev": 2.0, "unpaired_electrons": 1, "carriers": "some trapped elsewhere in the film"}], "unpaired_electrons_tried_in_either_method": [1], "starts": {"HSE06": 3, "r²SCAN": 20}, "largest_force_ev_per_angstrom": 0.032, "relaxed_positions_of_atoms_that_moved_over_0.15_angstrom": {"Hf19": [6.33, 7.52, 10.34], "Hf20": [0.33, 4.4, 5.21], "N25": [7.12, 5.17, 5.61], "N30": [10.03, 4.54, 6.73], "O42": [5.35, 3.4, 4.37], "O48": [4.51, 5.3, 6.23], "O76": [1.84, 5.25, 6.52], "O78": [6.25, 5.67, 8.19], "Si92": [5.7, 4.19, 5.69], "Cu111": [8.52, 3.81, 5.48]}}, {"charge": "+1", "unpaired_electrons": 0, "carriers": "on or beside the defect", "lowest_of_the_charges_tried_at_fermi_levels": "above 0.56 eV and below 3.33 eV", "formation_energy_in_r2scan_ev": -0.25, "correction_included_in_hse06_ev": 0.31, "bonds_of_the_added_Cu": "N at 1.90, O at 1.94, O at 2.29 Å", "other_minima": [{"uncorrected_energy_over_this_in_hse06_ev": 0.13, "unpaired_electrons": 0}], "unpaired_electrons_tried_in_either_method": [0, 2], "starts": {"HSE06": 2, "r²SCAN": 20}, "largest_force_ev_per_angstrom": 0.009, "relaxed_positions_of_atoms_that_moved_over_0.15_angstrom": {"Hf20": [0.31, 4.43, 5.27], "O51": [9.08, 2.08, 4.59], "O61": [8.21, -0.44, 4.76], "Si98": [8.95, 0.69, 5.61], "Cu111": [9.06, 3.38, 6.02]}}, {"charge": "0", "unpaired_electrons": 1, "carriers": "on or beside the defect", "formation_energy_in_r2scan_ev": 2.76, "bonds_of_the_added_Cu": "O at 1.99, N at 2.11, Hf at 2.66, Hf at 2.73 Å", "atoms_with_most_spin": [{"atom": "Cu111", "spin": 0.32}, {"atom": "Hf10", "spin": 0.2, "from_the_added_atom_angstrom": 2.7, "bonds": "O at 2.22, N at 2.23, O at 2.24, N at 2.24, O at 2.35, O at 2.36, N at 2.37, O at 2.63, Cu at 2.66 Å"}, {"atom": "N30", "spin": 0.1, "from_the_added_atom_angstrom": 2.1, "bonds": "Cu at 2.11, Hf at 2.15, Hf at 2.16, Hf at 2.23, Hf at 2.24 Å"}], "other_minima": [{"uncorrected_energy_over_this_in_hse06_ev": -0.4, "unpaired_electrons": 1, "carriers": "some trapped elsewhere in the film"}], "unpaired_electrons_tried_in_either_method": [1], "starts": {"HSE06": 2, "r²SCAN": 21}, "largest_force_ev_per_angstrom": 0.029, "relaxed_positions_of_atoms_that_moved_over_0.15_angstrom": {"N25": [6.66, 5.85, 5.76], "O51": [9.14, 2.08, 4.62], "O61": [8.22, -0.4, 4.77], "Si98": [8.96, 0.72, 5.63], "Cu111": [8.79, 3.64, 5.8]}}, {"charge": "−1", "unpaired_electrons": 0, "carriers": "on or beside the defect", "lowest_of_the_charges_tried_at_fermi_levels": "above 3.33 eV", "formation_energy_in_r2scan_ev": 4.99, "correction_included_in_hse06_ev": -0.1, "bonds_of_the_added_Cu": "O at 2.04, O at 2.06, Si at 2.20 Å", "other_minima": [{"uncorrected_energy_over_this_in_hse06_ev": 0.18, "unpaired_electrons": 0}], "unpaired_electrons_tried_in_either_method": [0], "starts": {"HSE06": 2, "r²SCAN": 27}, "largest_force_ev_per_angstrom": 0.019, "relaxed_positions_of_atoms_that_moved_over_0.15_angstrom": {"Hf6": [5.28, 7.19, 6.95], "N25": [6.58, 5.88, 5.87], "O41": [4.23, 8.02, 5.28], "O42": [4.94, 3.84, 4.49], "O48": [3.98, 5.77, 6.62], "O76": [1.58, 5.04, 6.67], "O82": [7.58, 7.82, 8.08], "Si92": [6.19, 4.18, 5.46], "Cu111": [8.02, 3.75, 4.32]}}]}